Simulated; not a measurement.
{"formula": "InGa3Se4", "space_group": "P6_3mc", "property": "Bader charges", "method": {"name": "r²SCAN+rVV10, with Bader's analysis of the density", "program": "our DFT code", "known_error": "In our tests on over 100 crystals, our DFT code's and VASP's mean charges of an element differed by 0.01 e in the median, and by about 0.3 e at most, in perchlorates, where our DFT code's match a calculation with all the electrons."}, "notes": ["A Bader charge is not an oxidation state: in a salt it's usually smaller, and in an alloy it also counts how the atoms share the space.", "Our own script averages the atoms' charges, and gives any maximum of the density on a bond between two like atoms of a non-metal or metalloid to those atoms.", "The remaining notes are on the crystal's structure and ground state.", "The gap in r²SCAN+rVV10 is typically 20 to 30% too narrow, by our tests."], "structure": {"cell": {"a": 3.814, "c": 32.636}, "sites": [["In", "2a", 0, 0, 0], ["Ga", "2a", 0, 0, 0.08], ["Ga", "2b", "1/3", "2/3", 0.249], ["Ga", "2b", "1/3", "2/3", 0.3236], ["Se", "2a", 0, 0, 0.2143], ["Se", "2a", 0, 0, 0.3581], ["Se", "2b", "1/3", "2/3", 0.4577], ["Se", "2b", "1/3", "2/3", 0.6148]], "relaxed_in": "r²SCAN+rVV10", "starting_structure": "a calculated one, made by putting other elements into a structure from the Materials Project or the Crystallography Open Database and relaxing it with the learned potential PET-OMat"}, "values": {"mean_charges_e": {"In": 0.78, "Ga": 0.72, "Se": -0.74}, "mean_basin_volumes_Å3": {"In": 22.6, "Ga": 17.8, "Se": 32.4}}, "ground_state": {"method": "r²SCAN+rVV10", "program": "our DFT code", "energy_above_hull_meV_per_atom": 19, "magnetic_order": "none"}, "run_times": {"this_property": ["Our DFT code, r²SCAN+rVV10 single point with Bader charges (16 atoms, 200 k-points): 25 s on 16 vCPUs (AMD EPYC)."]}}